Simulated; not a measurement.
{"formula": "Y3ScSi2", "space_group": "Immm", "property": "relaxed structure and formation energy", "method": {"name": "r²SCAN", "program": "dft", "known_error": "On alloys and other crystals with few anions or none in our tests, it missed measured formation enthalpies by 0.05 eV per atom and volumes by 1.5% on average. Its competing phases and elements may have used any of our builds. Put on one zero, their energies agreed within 0.13 meV per atom in nine of ten, but about one magnetic run in fifty ended in another state."}, "notes": ["A learned potential took the relaxation's first steps, and DFT finished it. No distortion of lower symmetry was looked for, except any that an order of spins or orbitals brings, so the crystal may be unstable against one.", "The hull is built from a list of measured and predicted phases of these elements, in the same method. Most of those were relaxed by a learned potential and then loosely by DFT, which in a few left the potential's cell as it was.", "In our tests the cohesive energies of 22 transition metals missed by 0.4 eV per atom on average, and a compound carries its elements' errors in proportion.", "The states at the Fermi level are averaged over about 0.1 eV.", "A label such as Y1 counts that element's sites, in the structure's order.", "The formation energy is relative to hcp Y (ferromagnetic in r²SCAN, unlike the real metal; the moments lower that metal by about 40 meV per Y atom), hcp Sc (ferromagnetic in r²SCAN, unlike the real metal; the moments lower that metal by about 40 meV per Sc atom) and diamond Si.", "Our list of phases has no other structure of this formula, so none was compared."], "caution": "Some of these results are doubtful; see the notes after them.", "values": {"formation_energy_eV_per_atom": -0.662, "energy_above_hull_meV_per_atom": 55, "cohesive_energy_eV_per_atom": 4.95, "band_gap_eV": 0.0, "states_at_fermi_level_per_eV_per_atom": 0.59, "unenhanced_sommerfeld_coefficient_mJ_per_K2_per_mol_of_atoms": 1.39, "density_g_per_cm3": 4.2, "volume_Å3_per_atom": 24.21, "magnetic_order": "ferromagnetic", "kind_of_order_is_decided_in_this_method": true, "net_moment_μB_per_formula_unit": 1.5, "dimensions_of_bonding": 3, "is_polar": false, "nearest_neighbours_Å": {"Sc–Si": 2.95, "Y–Si": 2.98}, "neighbours": {"Y1": "4 Si at 2.98 Å, 4 Sc at 3.04 Å and 4 Y at 3.53 Å", "Y2": "5 Si (1 at 2.98 and 4 at 3.14 Å), 6 Y (2 at 3.53 and 4 at 3.76 Å) and 2 Sc at 3.56 Å", "Sc": "4 Si at 2.95 Å and 8 Y (4 at 3.04 and 4 at 3.56 Å)", "Si": "2 Sc at 2.95 Å and 7 Y (3 at 2.98 and 4 at 3.14 Å)"}, "lowest_mixture_of_other_formulas": [{"formula": "YScSi", "space_group": "I4/mmm", "share_of_atoms": 0.5, "formation_energy_eV_per_atom": -0.737, "structure_is_by_analogy": true}, {"formula": "Y5Si3", "space_group": "P6_3/mcm", "share_of_atoms": 0.444, "formation_energy_eV_per_atom": -0.784, "structure_is_from": "the Materials Project"}, {"formula": "Y", "share_of_atoms": 0.056}], "energy_above_that_mixture_meV_per_atom": 55}, "structure": {"cell": {"a": 4.258, "b": 4.35, "c": 15.688}, "sites": [["Y", "2a", 0, 0, 0], ["Y", "4j", 0.5, 0, 0.1796], ["Sc", "2c", 0.5, 0.5, 0], ["Si", "4j", 0.5, 0, 0.3697]], "relaxed_in": "r²SCAN", "before_relaxation": {"source": "a calculated one from the Alexandria database", "space_group": "Immm", "cell": {"a": 4.238, "b": 4.337, "c": 15.663}, "sites": [["Y", "2a", 0, 0, 0], ["Y", "4j", 0.5, 0, 0.1795], ["Sc", "2c", 0.5, 0.5, 0], ["Si", "4j", 0.5, 0, 0.3683]]}}, "notes_on_the_results": {"notes": ["DFT often gives a metal weak moments that the real one lacks, so this one's may not be real."]}, "run_times": {"relaxation_and_ground_state": ["The learned potential PET-MAD, first guess at the structure, which DFT may not use (6 atoms): 13 s on 4 vCPUs (AMD EPYC).", "r²SCAN single point, 9 runs (6 atoms): from 9 s (64 k-points, spin-polarised) to 26 s (576 k-points, spin-polarised) on 4 vCPUs (AMD EPYC), summing to 2.6 min.", "r²SCAN single point, 9 runs (12 atoms, spin-polarised): from 12 s (168 k-points, light settings) to 49 s (200 k-points, light settings) on 16 vCPUs (AMD EPYC), summing to 4.5 min.", "r²SCAN relaxation, 2 runs (spin-polarised, 5 steps): 11 s (6 atoms, 243 k-points) and 19 s (12 atoms, 140 k-points) on 16 vCPUs (AMD EPYC).", "r²SCAN single point with band energies (6 atoms, 576 k-points, bands at 296 k-points, spin-polarised): 21 s on 16 vCPUs (AMD EPYC).", "Together these used 97 vCPU-minutes."]}}